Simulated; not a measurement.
{"material": "amorphous C₇₈H₂₂ at 1.914 g/cm³", "nominal_atomic_percent": {"C": 78.0, "H": 22.0}, "how_its_cells_were_made": "Learned potentials (NEPs) cooled 6 melts of about 118 atoms (starting temperature 4000 K) at 140 K/ps, at the stated density. Of several coolings of each, the amorphous one of lowest energy was annealed by the learned potential PET-MAD. The amorphous ones were 5 from NEP89. VASP, in r²SCAN+rVV10 without spin, then relaxed each glass's atoms at 0 K. Springs hindered gas molecules from forming while it was hot. The density is an input. So fast a quench leaves far more dangling bonds than a real film has, and the composition may really crystallise or unmix.", "remarks": ["Some of these results are doubtful; see the notes after them."], "cell": "Number 5 of 5. One cell's values scatter about the glass's.", "atoms_in_the_cell": {"C": 92, "H": 26}, "structure": {"method": "A learned potential's quench, last relaxed in r²SCAN+rVV10 by our DFT code.", "cubic_cell_side_angstrom": 9.938, "positions_angstrom": {"C": [[7.0, 0.81, 2.05], [2.55, 0.35, 8.25], [1.25, 8.88, 9.8], [9.37, 9.04, 6.43], [6.25, 4.03, 2.06], [2.31, 9.89, 9.6], [9.0, 0.14, 5.56], [5.52, 6.11, 5.04], [5.32, 4.39, 7.51], [7.06, 8.01, 6.14], [3.34, 0.2, 2.03], [8.95, 7.07, 7.43], [7.89, 4.19, 0.76], [7.63, 6.34, 1.84], [5.72, 6.0, 0.38], [0.8, 3.53, 2.46], [9.02, 6.55, 9.68], [9.35, 7.54, 8.74], [0.04, 0.98, 5.07], [5.69, 6.41, 3.65], [8.17, 1.17, 8.44], [5.08, 3.43, 1.37], [9.55, 5.8, 5.46], [4.38, 8.9, 6.45], [6.97, 7.03, 3.07], [5.62, 1.08, 2.12], [3.32, 5.85, 3.3], [1.97, 4.31, 6.57], [4.4, 5.28, 5.38], [3.16, 0.35, 4.98], [9.92, 5.05, 7.87], [7.35, 1.66, 4.79], [9.78, 0.38, 1.76], [4.64, 6.44, 1.25], [7.9, 1.89, 1.72], [5.21, 9.32, 5.2], [3.11, 2.15, 6.59], [0.62, 9.1, 7.36], [4.39, 0.02, 4.25], [1.14, 7.94, 1.04], [3.22, 0.54, 0.62], [4.59, 6.2, 2.75], [6.7, 8.41, 2.6], [8.36, 2.56, 4.45], [0.12, 7.41, 3.21], [0.97, 2.8, 3.78], [1.97, 5.15, 5.4], [9.0, 9.22, 1.94], [1.18, 3.33, 8.93], [6.64, 9.19, 5.44], [3.52, 7.34, 9.23], [9.45, 5.93, 6.89], [0.28, 2.81, 1.42], [0.99, 4.1, 7.72], [5.67, 6.32, 8.92], [6.02, 6.79, 6.39], [3.18, 3.59, 6.66], [2.75, 1.7, 5.29], [4.65, 7.16, 8.45], [3.41, 1.44, 7.85], [2.1, 6.07, 2.53], [7.43, 3.22, 1.59], [0.21, 3.32, 0.02], [0.78, 5.64, 4.78], [3.47, 6.99, 0.65], [9.21, 5.27, 9.09], [4.5, 0.4, 2.8], [4.13, 1.56, 0.19], [0.8, 6.07, 3.34], [4.36, 4.44, 6.56], [9.74, 2.17, 4.45], [8.39, 8.07, 6.62], [2.18, 7.1, 1.4], [2.26, 2.55, 4.16], [3.22, 5.36, 4.63], [2.9, 9.24, 6.02], [9.69, 7.87, 1.8], [4.23, 2.08, 8.8], [5.41, 3.07, 8.34], [7.22, 0.31, 8.78], [4.98, 2.1, 1.25], [7.61, 0.33, 5.23], [8.72, 6.84, 1.17], [9.28, 1.67, 1.64], [7.58, 9.4, 2.22], [1.92, 9.58, 7.16], [9.0, 4.16, 9.87], [4.67, 7.45, 6.95], [0.34, 8.65, 8.74], [6.83, 5.25, 1.16], [0.98, 5.01, 2.25], [6.26, 5.64, 7.64]], "H": [[4.46, 4.04, 0.73], [6.07, 3.21, 9.19], [7.44, 9.35, 9.35], [6.18, 0.46, 8.52], [2.63, 7.68, 8.73], [6.32, 1.98, 4.67], [0.91, 0.27, 1.69], [7.97, 2.07, 7.86], [2.5, 8.36, 5.49], [7.3, 5.33, 7.73], [9.2, 7.51, 3.85], [0.83, 8.16, 3.6], [6.16, 4.19, 3.13], [8.67, 6.1, 4.91], [2.09, 2.79, 9.11], [5.65, 8.65, 2.54], [5.96, 2.43, 7.64], [1.04, 0.58, 5.1], [4.67, 9.59, 7.24], [7.67, 7.07, 3.91], [3.03, 2.92, 3.49], [9.2, 1.02, 8.73], [8.09, 3.55, 4.11], [3.84, 6.87, 6.56], [0.55, 5.29, 1.31], [2.54, 9.61, 2.52]]}}, "density": {"method": "It's an input.", "g_per_cm3": 1.91}, "pressure": {"method": "The static pressure at that density, in r²SCAN+rVV10 by our DFT code.", "known_error": "It was within 1.5 GPa of VASP's in 19 films. It depends on the quench, and isn't a prediction of a deposited film's stress.", "gpa": -3.3}, "thermal_conductivity": {"method": "Calculated by the harmonic theory of Allen and Feldman, in r²SCAN+rVV10 without spin, by our plane-wave PAW DFT code. That relaxed the cell's atoms again at its volume, to 0.003 eV/Å, and found its force constants by perturbation theory, at 500 eV and the k-point (¼, ¼, ¼). They were interpolated to 4×4×4 wavevectors. The long-ranged forces of the Born charges are left out in this cell, where the filled and empty levels at that k-point, which may be a defect's, lie within 0.5 eV, and the levels there are smeared by 0.05 eV. A mode's diffusivity sums its couplings to the others by the heat flux, and we gave that sum's delta function a Gaussian's standard deviation of 2.6 meV, which is four spacings of the lower half of the modes. The modes have Bose–Einstein statistics, and the structure is frozen at every temperature. Anharmonicity, the long free paths of sound waves, any electrons' heat and a film's interfaces are left out.", "known_error": "It failed its check, and can read far too low. For 17 films of silicon nitride, silicon and carbon at room temperature, it gave a median 0.7 of the measured value, and 0.4 to 1.0 for eight in ten. It told them apart no better than one constant does. Hydrogenated silicon came out at a third of the measured value, and a bulk diamond-like carbon at under a tenth. Three carbon films read 0.8 to 1.5 at room temperature, and 0.4 to 0.9 at 100 K.", "cautions": ["Some of these results are doubtful; see the notes after them."], "at_300_k_w_per_m_k": 1.38, "along_x_y_and_z_at_300_k_w_per_m_k": [1.28, 1.27, 1.61], "by_temperature_w_per_m_k": {"100 K": 0.385, "150 K": 0.668, "200 K": 0.94, "250 K": 1.18, "300 K": 1.38, "400 K": 1.68, "500 K": 1.89, "600 K": 2.02}, "notes_on_the_results": {"cautions": ["In this cell, halving or doubling the Gaussian changes the value at 100 K by 17%."]}}, "notes_on_the_results": {"remarks": ["1 of the 6 melts ended with crystallites or stacked layers, and is left out.", "The cells together hold free molecules, which a real film might lose: 1 C2H4."]}, "run_times": ["r²SCAN+rVV10 relaxation, perturbation theory and Allen–Feldman sums in our DFT code (118 atoms): 492 s on 16 vCPUs (AMD EPYC)."]}